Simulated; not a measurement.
{"formula": "Na3CeY2S6", "space_group": "C2/m", "property": "effective masses", "method": {"name": "r²SCAN without spin–orbit coupling or phonons, as the bare bands' conductivity masses, averaged over each edge's carriers at 300 K", "program": "The DFT code and BoltzTraP2 26.3.1", "known_error": "We have no test on magnets or on bands as narrow as its holes', whose masses depend strongly on the functional, and whose real carriers often hop as small polarons."}, "notes": ["A carrier's mass is the harmonic mean over directions.", "The distance to the next band is the least at one k-point, among the states within 0.1 eV of the edge.", "A density-of-states mass is that of one band with both spins which would hold as many carriers.", "The moments are held in their order, which a real crystal may have lost at 300 K. Another order, even of nearly the same energy, can halve or double a heavy mass.", "Values are capped at 50 mₑ. A heavier mass is only rough, and the interpolation's noise can make it far too light.", "Coordinates of k are in the reciprocal axes of the conventional cell.", "The remaining notes are on the crystal's structure and ground state.", "r²SCAN leaves the 4f electron of trivalent Ce at the Fermi level, which can make an insulator a metal. A partly filled 4f shell has several states in r²SCAN, and a calculation can end in one that is up to 0.1 eV per atom above the lowest.", "Beside the open 4f shell of trivalent Ce, Eu or Yb, the gap in r²SCAN usually opens at the 4f levels, and was 4 to 8 times too narrow in our tests on five oxides.", "r²SCAN can choose the wrong magnetic order, or give one to a crystal that really has none."], "caution": "Some of these results are doubtful; see the notes after them.", "structure": {"cell": {"a": 6.999, "b": 12.124, "c": 7.022, "beta": 109.44}, "sites": [["Na", "2a", 0, 0, 0], ["Na", "4g", 0, 0.3338, 0], ["Ce", "2d", 0, 0.5, 0.5], ["Y", "4h", 0, 0.1668, 0.5], ["S", "4i", 0.2341, 0, 0.7312], ["S", "8j", 0.2483, 0.3285, 0.7301]], "relaxed_in": "r²SCAN", "starting_structure": "a calculated one from the Alexandria database"}, "values": {"electron_mass_mₑ": 0.83, "electron_masses_by_direction_mₑ": {"along b": 0.82, "normal to the bc plane": 0.83, "along c": 0.85}, "electron_density_of_states_mass_mₑ": 1.1, "effective_density_of_conduction_states_at_300_K_per_cm3": 3.1e+19, "conduction_bottom_at": "zone-boundary point k = (0, 1, 0)", "distance_to_the_next_conduction_band_of_its_spin_eV": 0.12, "distance_to_the_conduction_bottom_of_the_other_spin_eV": 0.07, "hole_mass_mₑ": "over 50", "hole_masses_by_direction_mₑ": {"at 16° from c": "over 50", "along b": "over 50", "at 16° from the normal to the bc plane": "over 50"}, "hole_density_of_states_mass_mₑ": 22, "effective_density_of_valence_states_at_300_K_per_cm3": 2.6e+21, "valence_top_at": "Γ", "distance_to_the_next_valence_band_of_its_spin_eV": 2.03, "distance_to_the_valence_top_of_the_other_spin_eV": 2.0}, "ground_state": {"method": "r²SCAN", "program": "dft", "energy_above_hull_meV_per_atom": 4, "magnetic_order": "ferromagnetic", "kind_of_order_is_decided_in_this_method": false}, "notes_on_the_results": {"notes": ["The valence band comes within 0.02 eV of its top at the zone-boundary point k = (0, 1, 0) too.", "Holes, whose edge lies at Γ: 370 mₑ at 16° from c, 700 along b and 840 at 16° from the normal to the bc plane, with a harmonic mean of 570. Their band comes within 0.02 eV of that edge at the zone-boundary point k = (0, 1, 0), where the gap counts as direct. Their density-of-states mass, that of one band with both spins which would hold as many carriers as all their valleys do, is 21.9 mₑ. At the edge's own wavevector, the next band of its spin lies 2.03 eV lower. Among the states within 0.1 eV of the edge, that vertical distance is no smaller. The other spin's edge lies about 2.00 eV lower.", "The gap of these bands, 0.80 eV, is well under HSE06's, 2.91, so their edges may be other states than the real ones, or have other shapes.", "The conduction band may be cerium's 4f, which r²SCAN misplaces.", "The remaining notes are on the crystal's structure and ground state.", "The magnetic order is undecided, since the lowest states are too close to rank with confidence."]}, "run_times": {"this_property": ["r²SCAN single point with band energies, 6 runs (12 atoms, 160 k-points, spin-polarised): from 25 s (bands at 10 k-points) to 93 s (bands at 320 k-points) on 16 vCPUs (Intel Xeon), summing to 6.7 min.", "BoltzTraP2, band interpolation and Boltzmann transport (12 atoms, 8 bands, 560 irreducible k-points): 33 s on 4 vCPUs (Intel Xeon).", "Together these used 1.8 vCPU-hours."]}}